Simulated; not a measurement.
{"formula": "Mg3Hg2Se5", "space_group": "I-4m2", "property": "Seebeck coefficient against doping and temperature", "of": {"carriers": "holes"}, "method": {"name": "Boltzmann equation at a constant relaxation time, on r²SCAN's bands with spin–orbit coupling and without rVV10", "program": "The DFT code and BoltzTraP2 26.3.1", "known_error": "In our tests on 18 doped crystals with gaps under 1 eV in r²SCAN, it missed 76 measured coefficients by 24 μV/K in the median, and nine in ten by under 100. Our checks add no k-points between the lines that a note describes, so a value can occasionally be off by several times what they show, above all where many bands cross near an edge, as in a supercell."}, "notes": ["Each mass is that of one parabolic band with as many holes and the same conductivity or Seebeck coefficient. Those are of the holes alone, and count the undoped crystal's own among them.", "While one sign of carrier conducts, the coefficient depends on how the relaxation time changes with energy, and not on its length. The second set of values has scattering in proportion to the density of states, which in doped crystals missed measurements by more, nearly always falling short, and sometimes had the wrong sign.", "The highest power factor is sought among the dopings of 10¹⁷ to 10²¹ per cm³ that give the coefficient the carriers' own sign, and leave the Fermi level within 0.5 eV of the gap.", "Doping only moves the Fermi level in the static crystal's bands, which is crude at 10²¹ per cm³. Phonon drag and polarons are left out, and whether the crystal can be so doped or so heated isn't calculated.", "The remaining notes are on the crystal's structure and ground state.", "Without spin–orbit coupling, a narrow gap in r²SCAN+rVV10 of a compound of Sb, Te, Hg or Tl can be too wide as well as too narrow."], "caution": "Some of these results are doubtful; see the notes after them.", "values": {"net_doping_per_cm3": [1e+18, 1e+19, 1e+20, 1e+21], "seebeck_coefficient_microvolt_per_K": {"300 K": [547, 352, 180, 43], "600 K": [648, 451, 257, 79], "900 K": [584, 493, 298, 110]}, "seebeck_coefficient_with_scattering_by_density_of_states_microvolt_per_K": {"300 K": [462, 270, 124, 36], "600 K": [589, 396, 213, 61], "900 K": [-257, 424, 259, 80]}, "seebeck_coefficient_by_axis_microvolt_per_K": {"a": {"300 K": [548, 353, 180, 42], "600 K": [648, 450, 257, 78], "900 K": [606, 493, 297, 109]}, "c": {"300 K": [479, 288, 156, 84], "600 K": [665, 472, 294, 136], "900 K": [-152, 531, 360, 171]}}, "conductivity_over_relaxation_time_1e18_per_ohm_m_s": {"300 K": [0.026, 0.25, 2.4, 24], "600 K": [0.024, 0.24, 2.4, 23], "900 K": [0.026, 0.24, 2.4, 22]}, "conductivity_over_relaxation_time_by_axis_1e18_per_ohm_m_s": {"a": {"300 K": [0.038, 0.38, 3.6, 36], "600 K": [0.036, 0.36, 3.6, 34], "900 K": [0.038, 0.35, 3.5, 32]}, "c": {"300 K": [0.001, 0.0093, 0.063, 0.99], "600 K": [0.00076, 0.0075, 0.073, 1.1], "900 K": [0.0023, 0.0091, 0.091, 1.2]}}, "undoped_seebeck_coefficient_microvolt_per_K": {"600 K": -562, "900 K": -356}, "undoped_seebeck_coefficient_with_scattering_by_density_of_states_microvolt_per_K": {"600 K": -776, "900 K": -511}, "undoped_seebeck_coefficient_by_axis_microvolt_per_K": {"a": {"600 K": -487, "900 K": -306}, "c": {"600 K": -828, "900 K": -553}}, "undoped_conductivity_over_relaxation_time_1e18_per_ohm_m_s": {"600 K": 0.00051, "900 K": 0.018}, "undoped_conductivity_over_relaxation_time_by_axis_1e18_per_ohm_m_s": {"a": {"600 K": 0.0006, "900 K": 0.022}, "c": {"600 K": 0.00034, "900 K": 0.011}}, "undoped_carriers_of_each_sign_per_cm3": {"600 K": 3000000000000000.0, "900 K": 1.2e+17}, "fermi_level_below_the_valence_band_top_eV": {"300 K": [-0.09, -0.03, 0.04, 0.22], "600 K": [-0.25, -0.13, 0.0, 0.21], "900 K": [-0.43, -0.25, -0.06, 0.2]}, "conductivity_mass_in_electron_masses": {"300 K": [1.1, 1.1, 1.2, 1.2], "600 K": [1.2, 1.2, 1.2, 1.2], "900 K": [1.2, 1.2, 1.2, 1.3]}, "seebeck_mass_in_electron_masses": {"300 K": [1.5, 1.5, 1.7, 1.4], "600 K": [1.7, 1.7, 1.7, 1.4], "900 K": [1.6, 1.6, 1.5, 1.3]}, "highest_power_factor_over_relaxation_time_1e10_W_per_m_K2_s": {"300 K": 9.0, "600 K": 21, "900 K": 31}, "doping_at_that_power_factor_per_cm3": {"300 K": 3e+20, "600 K": 4e+20, "900 K": 5e+20}, "seebeck_coefficient_at_that_power_factor_microvolt_per_K": {"300 K": 117, "600 K": 157, "900 K": 167}, "gap_of_these_bands_eV": 0.94}, "structure": {"cell": {"a": 4.264, "c": 29.909}, "sites": [["Mg", "2a", 0, 0, 0], ["Mg", "4e", 0, 0, 0.4035], ["Hg", "4e", 0, 0, 0.1972], ["Se", "2c", 0, 0.5, 0.25], ["Se", "4f", 0, 0.5, 0.0483], ["Se", "4f", 0, 0.5, 0.6441]], "relaxed_in": "r²SCAN+rVV10", "starting_structure": "a calculated one, made by putting other elements into a structure from the Materials Project or the Crystallography Open Database and relaxing it with the learned potential PET-OMat"}, "ground_state": {"method": "r²SCAN+rVV10", "program": "dft", "energy_above_hull_meV_per_atom": 32, "magnetic_order": "none"}, "notes_on_the_results": {"notes": ["The undoped crystal's own electrons and holes change the coefficient by 10 μV/K or more up to 10¹⁸ per cm³ at 900 K, and the second set's often at heavier doping and lower temperature too. Those values hang on the gap, and on giving electrons and holes the same relaxation time. r²SCAN usually makes a gap too narrow. HSE06 gives these bands a gap of 1.35 eV.", "The bands have a gap of 0.94 eV, against a gap of 1.01 eV without spin–orbit coupling.", "The sums count the calculated bands' states within 1.2 eV of the band edges, with BoltzTraP2's limit on the Fermi function's argument (fd._FD_XMAX) set to 60. For the second set, our script finds the mean squared velocity at each energy in bins of 0.005 meV, on up to eight randomly shifted k-meshes.", "BoltzTraP2 interpolated the bands from 440 k-points that symmetry leaves distinct, and misses further points near the edges by about 1 meV. The crystal's lattice planes lie up to 15.0 Å apart, so each k-point near a band edge was put on a line of 16 across the zone, at right angles to those planes. As a check, the sums were repeated with lines of half as many, and with a Fourier series that is smoother from one line to the next, each time with other random shifts. That changes the given tables of Seebeck coefficients and conductivities by 2% or less, with a coefficient's size taken as at least 86 μV/K and at most 500.", "The undoped values hang on the gap, and the coefficient above all on the assumption that electrons and holes have the same relaxation time. At 600 K they hold only for a perfect crystal, since a real one's defects can outnumber so few carriers. At 300 K so few carriers cross the gap that they aren't given.", "The values without an axis are for grains of all orientations side by side. It can conduct under 5% as well along c as it does at best, so the coefficient there is of little use, and a few carriers of the other sign can set it."]}, "run_times": {"this_property": ["r²SCAN single point, 2 runs (10 atoms): 10 s (49 k-points) and 17 s (144 k-points) on 4 vCPUs (AMD EPYC).", "r²SCAN single point with band energies, 4 runs (10 atoms, 49 k-points): from 10 s (bands at 3 k-points) to 15 s (bands at 33 k-points) on 4 vCPUs (AMD EPYC), summing to 49 s.", "r²SCAN+SOC single point with band energies, 6 runs (10 atoms, 49 k-points): from 14 s (bands at 7 k-points) to 3.7 min (bands at 149 k-points) on 16 vCPUs, summing to 9.0 min.", "BoltzTraP2, band interpolation and Boltzmann transport, 3 runs (10 atoms, 12 bands): from 22 s (244 irreducible k-points) to 25 s (440 irreducible k-points) on 4 vCPUs (AMD EPYC), summing to 71 s.", "Together these used 2.6 vCPU-hours."]}}